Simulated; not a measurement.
{"formula": "ZnAs2", "space_group": "P4_32_12", "property": "point defect", "of": {"defect": "interstitial H"}, "method": {"name": "HSE06 supercell at one k-point, with the atoms held where r²SCAN left them after a search in PBEsol, and corrected for its size", "program": "VASP 6.6.1, with our DFT code for the band gap and the permittivities, and pydefect 0.10.1 for the correction", "known_error": "Hydrogen's levels were 0.09 eV from measured ones on average in eight semiconductors."}, "notes": ["Charges from +1 to −1 were calculated, in a supercell of 96 atoms whose images lie 10.8 Å apart. There, at one mean-value k-point, away from Γ, VASP relaxed 14 defect structures with PBEsol, and then, with r²SCAN, the best at each charge that the defect held. A relaxation stops, often at its first step in the second functional, once it is predicted to gain under 4 meV more in the first or 8 meV in the second, and that gain is counted. One that runs out of steps may have up to 50 meV left. The size correction (after Kumagai and Oba) uses a static permittivity of 11.2 to 12.0 by axis.", "Only its likeliest places were calculated, so a lower one may have been missed. Only the nearest neighbours are listed, so longer bonds may be left out.", "The remaining notes are on the crystal's structure and ground state.", "The gap in r²SCAN is typically 20 to 30% too narrow, by our tests."], "caution": "Some of these results are doubtful; see the notes after them.", "structure": {"cell": {"a": 5.378, "c": 19.338}, "sites": [["Zn", "8b", 0.14, 0.3498, 0.1983], ["As", "8b", 0.004, 0.9796, 0.8736], ["As", "8b", 0.1728, 0.6886, 0.4455]], "relaxed_in": "r²SCAN", "starting_structure": "a guess, made by putting other elements into another crystal's structure, and relaxing or resizing it with learned potentials"}, "values": {"host_band_gap_eV": 1.73, "stable_charges": [1, -1], "transition_levels": [{"charges": "+1/-1", "above_valence_band_eV": 1.21, "below_conduction_band_eV": 0.52}]}, "ground_state": {"method": "r²SCAN", "program": "our DFT code", "energy_above_hull_meV_per_atom": 0, "magnetic_order": "none"}, "notes_on_the_results": {"notes": ["VASP then ran HSE06 on three of the defect's structures and on the perfect cell, with the atoms held. Those are the states that were stable in r²SCAN or might become so, and the hybrid hasn't tested any other charge. The valence-band top is the perfect cell's highest level, moved by r²SCAN's step from its k-point to the true top, and the gap of 1.7 eV is HSE06's by our DFT code.", "As the Fermi level rises through the gap, the defect's charge goes from +1 to −1. (+1/−1) lies 1.21 eV above the valence-band top and 0.52 eV below the conduction-band bottom. It takes more than one electron at once (negative U), and there the charge 0 lies 0.36 eV higher.", "Counting from the valence-band top, the study from r²SCAN's energies, in the same gap, has (+1/−1) at 1.09 eV.", "At a charge of +1, it has 1 As at 1.54 Å. At a charge of −1, it has 2 Zn at 1.73 to 1.77 Å.", "Another form of this crystal is 4 meV per atom lower, so this one may be unstable to a distortion that this supercell can't hold."]}, "run_times": {"this_property": ["Our DFT code, r²SCAN single point (24 atoms, 18 k-points): 18 s on 4 vCPUs (AMD EPYC).", "Our DFT code, HSE06 single point with band energies (24 atoms, 36 k-points, bands at 2 k-points): 3.9 min on 32 vCPUs (AMD EPYC).", "Our DFT code, r²SCAN single point with band energies (24 atoms, 36 k-points, bands at 4 k-points): 36 s on 4 vCPUs (AMD EPYC).", "Our DFT code, r²SCAN DFPT Γ-point phonons, permittivity and Born charges with their ground state (24 atoms, 50 k-points, 144-point k-mesh for the density and further k-points of its own for the field's response): 5.0 min on 16 vCPUs (AMD EPYC).", "pydefect, finite-size charge corrections, 16 runs: 2 to 3 s each on 4 vCPUs (AMD EPYC), summing to 35 s.", "Its runs, timed or not, include those on the perfect crystal, and the semilocal search for the defect's structures."]}}